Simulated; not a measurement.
{"formula": "KAl5S8", "space_group": "C2/m", "property": "effective masses", "method": {"name": "r²SCAN without spin–orbit coupling or phonons, as the bare bands' conductivity masses, averaged over each edge's carriers at 300 K", "program": "The DFT code and BoltzTraP2 26.3.1", "known_error": "In our tests against HSE06 with spin–orbit coupling, r²SCAN's mean masses were 8% off for the electrons of 12 semiconductors and 13% off for the holes of nine, which were mostly too light."}, "notes": ["A carrier's mass is the harmonic mean over directions.", "The distance to the next band is the least at one k-point, among the states within 0.1 eV of the edge.", "Coordinates of k are in the reciprocal axes of the conventional cell.", "The remaining notes are on the crystal's structure and ground state.", "The gap in r²SCAN is typically 20 to 30% too narrow, by our tests."], "values": {"electron_mass_mₑ": 0.83, "electron_masses_by_direction_mₑ": {"normal to the ab plane": 0.69, "along b": 0.79, "along a": 1.1}, "electron_density_of_states_mass_mₑ": 1.4, "effective_density_of_conduction_states_at_300_K_per_cm3": 4.2e+19, "conduction_bottom_at": "near k = (1, 0.38, −0.5)", "distance_to_the_next_conduction_band_eV": 0.23, "hole_mass_mₑ": 1.5, "hole_masses_by_direction_mₑ": {"at 2° from c": 0.7, "along b": 2.7, "at 2° from the normal to the bc plane": 4.4}, "hole_density_of_states_mass_mₑ": 5.0, "effective_density_of_valence_states_at_300_K_per_cm3": 2.8e+20, "valence_top_at": "near k = (0.21, 0.08, −0.02)", "distance_to_the_next_valence_band_eV": 0.0}, "structure": {"cell": {"a": 17.749, "b": 3.538, "c": 8.719, "beta": 105.35}, "sites": [["K", "2a", 0, 0, 0], ["Al", "2d", 0, 0.5, 0.5], ["Al", "4i", 0.1524, 0, 0.4495], ["Al", "4i", 0.2069, 0, 0.8423], ["S", "4i", 0.0805, 0, 0.6415], ["S", "4i", 0.2611, 0, 0.3464], ["S", "4i", 0.3327, 0, 0.0173], ["S", "4i", 0.4209, 0, 0.687]], "relaxed_in": "r²SCAN", "starting_structure": "a calculated one, made by putting other elements into a structure from the Materials Project or the Crystallography Open Database and relaxing it with the learned potential PET-OMat"}, "ground_state": {"method": "r²SCAN", "program": "dft", "energy_above_hull_meV_per_atom": 43, "magnetic_order": "none"}, "run_times": {"this_property": ["r²SCAN single point with band energies, 6 runs (14 atoms, 60 k-points): from 6 s (bands at 60 k-points) to 11 s (bands at 320 k-points) on 16 vCPUs, summing to 50 s.", "r²SCAN single point with band energies (14 atoms, 60 k-points, bands at 1 k-point): 8 s on 4 vCPUs (Intel Xeon).", "BoltzTraP2, band interpolation and Boltzmann transport (14 atoms, 7 bands, 747 irreducible k-points): 27 s on 4 vCPUs (Intel Xeon).", "Together these used 16 vCPU-minutes."]}}